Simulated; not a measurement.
{"formula": "SrPtAs", "space_group": "I4_1md", "property": "plasma frequency and Fermi velocity", "method": {"name": "r²SCAN", "program": "The DFT code and BoltzTraP2 26.3.1", "known_error": "In our tests on 28 metals, its plasma frequencies missed the measured ones by 13% in the median and were mostly too high, most of all in the magnets Fe and FeSn, at 1.7 and 2.6 times the measured."}, "notes": ["BoltzTraP2 interpolated the bands from 330 irreducible k-points. The sums over the Fermi surface are at 300 K, without spin–orbit coupling. The plasma frequency is Drude's, unscreened. All electrons are taken to have one mean free path λ, which isn't calculated. Correlations that make electrons heavier are left out."], "structure": {"cell": {"a": 4.316, "c": 14.939}, "sites": [["Sr", "4a", 0, 0, 0], ["Pt", "4a", 0, 0, 0.4157], ["As", "4a", 0, 0, 0.5818]], "relaxed_in": "r²SCAN", "starting_structure": "a calculated one from the Alexandria database"}, "values": {"plasma_frequency_eV": 3.64, "rms_fermi_velocity_1e5_m_per_s": 5.7, "resistivity_times_mean_free_path_1e-16_ohm_m2": 21.5, "lowest_plasma_frequency_eV": 3.25, "highest_plasma_frequency_eV": 3.82, "resistivity_times_mean_free_path_along_best_axis_1e-16_ohm_m2": 19.0, "resistivity_times_mean_free_path_along_worst_axis_1e-16_ohm_m2": 29.3}, "ground_state": {"method": "r²SCAN", "program": "dft", "energy_above_hull_meV_per_atom": 0, "magnetic_order": "none"}, "notes_on_the_results": {"notes": ["The plasma frequency is 3.82 eV in the ab plane and 3.25 along c, with a root mean square of 3.64. On their own k-mesh, these sums have 0.36 states per eV and atom at the Fermi level.", "The resistivity times λ is 19.0 × 10⁻¹⁶ Ω m² in the ab plane and 29.3 along c, with a harmonic mean of 21.5."]}, "run_times": {"this_property": ["r²SCAN single point with band energies, 2 runs (6 atoms, 400 k-points): 18 s (bands at 60 k-points) and 27 s (bands at 161 k-points) on 4 vCPUs (AMD EPYC).", "r²SCAN single point with band energies, 3 runs (6 atoms, 400 k-points): from 12 s (bands at 330 k-points) to 17 s (bands at 320 k-points) on 16 vCPUs (AMD EPYC), summing to 44 s.", "BoltzTraP2, band interpolation and Boltzmann transport, 3 runs (6 atoms, 3 bands): from 4 s (161 irreducible k-points) to 6 s (330 irreducible k-points) on 4 vCPUs (AMD EPYC), summing to 15 s.", "Together these used 16 vCPU-minutes."]}}